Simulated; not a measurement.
{"formula": "Fr2KAmCl6", "space_group": "Fm-3m", "property": "refractive index and optical absorption", "method": {"name": "r²SCAN+rVV10 by independent particles, moved to HSE06's gap, without excitons, local fields, phonons or spin–orbit coupling", "program": "dft", "known_error": "We have no test on magnets, and in our tests on 54 other crystals with direct gaps over 1.2 eV, it missed the refractive index measured below the gap by 3% on average."}, "notes": ["Spin–orbit coupling, which is left out, splits a partly filled f shell, and may change the gap and this spectrum markedly.", "The onsets share the error of HSE06's gap. We have no test on such magnets, and in our tests on four magnetic dioxides of actinides HSE06 missed the measured gap by 0.3 eV on average.", "The remaining notes are on the crystal's structure and ground state.", "Nearly all the compounds of Am and Fr from which the hull is built are copies of like elements' compounds, so a missing competing phase is likelier than usual.", "A partly filled 5f shell has several states in r²SCAN, and a calculation can end in one that is up to 0.1 eV per atom above the lowest, with another gap and another ranking of the magnetic orders. In our tests against measurement, r²SCAN bound trivalent americium too weakly, by about 0.8 eV for each Am atom, and tetravalent by 0.4. So it can make americium divalent where it really isn't.", "The ground state's moments on americium are the spins alone, without the orbital moments that spin–orbit coupling brings. In trivalent americium, the usual kind, the orbital moment cancels the spin, so americium may really have no moment.", "r²SCAN puts the filled 5f levels of americium too high and the empty ones too low, so the real gap may be much wider than r²SCAN's, as it was by 1.5 to 2 eV in our tests of three dioxides.", "With spin–orbit coupling a gap in r²SCAN+rVV10 is usually too narrow, so it needn't be nearer the real one than the gap without.", "r²SCAN+rVV10 can choose the wrong magnetic order, or give one to a crystal that really has none."], "caution": "Some of these results are doubtful; see the notes after them.", "values": {"refractive_index_at_long_wavelengths": 1.61, "electronic_permittivity": 2.59, "refractive_index_at_589_nm": 1.63, "abbe_number": 47, "onset_of_direct_absorption_at_1_per_μm_eV": 3.2, "onset_above_band_gap_eV": 0.1, "onset_of_direct_absorption_at_10_per_μm_eV": 6.47, "direct_absorption_at_589_nm_per_μm": 0, "efficiency_of_an_ideal_solar_cell_0.5_μm_thick_by_direct_absorption_percent": 0.7}, "structure": {"cell": {"a": 11.238}, "sites": [["Fr", "8c", 0.25, 0.25, 0.25], ["K", "4a", 0, 0, 0], ["Am", "4b", 0.5, 0.5, 0.5], ["Cl", "24e", 0.2609, 0, 0]], "relaxed_in": "r²SCAN+rVV10", "starting_structure": "a guess, made by putting other elements into another crystal's structure, with its cell estimated from like compounds, by learned potentials and a fit to DFT's volumes"}, "ground_state": {"method": "r²SCAN+rVV10", "program": "dft", "energy_above_hull_meV_per_atom": 12, "magnetic_order": "ferromagnetic", "kind_of_order_is_decided_in_this_method": false}, "notes_on_the_results": {"notes": ["Every transition is moved up by 2.47 eV, which makes the least direct gap 3.19 eV, as in HSE06. The band gap in HSE06 is 3.10 eV, and without phonons nothing is absorbed between the two.", "The transition across r²SCAN+rVV10's least direct gap, at L, is forbidden or nearly so: its Kane energy 2|p|²/m is under 0.01 eV. No transition at that point up to 3.0 eV higher has a mean Kane energy of 1 eV.", "Up to 10 eV, the mean ε₂, smoothed by 0.1 eV, has peaks of 0.23 at 5.2 eV, 0.90 at 7.0 eV, 0.86 at 7.6 eV and 0.83 at 8.6 eV.", "Sunlight (AM1.5G) offers 1.4 mA/cm² above the band gap of 3.10 eV, of which a film 500 nm thick on a mirror, with no reflection at its front, absorbs 0.3 by direct transitions. With only the radiative loss of a perfect absorber with that gap, a film's efficiency would be 0.7%. That is as uncertain as the absorption near the edge.", "The shift exceeds the gap that it corrects, so the strength of the absorption near the edge is uncertain. Where that absorption is strong, the index is uncertain too, even at long wavelengths. In a magnet one shift for all transitions is crude, and those within an ion's own shell, which colour many such crystals, are missing. Its magnetic order, with its orbitals, has less symmetry than the given structure, and so adds to any difference between polarisations. Domains, or warmth, would average that part out. With Am, spin–orbit coupling could lower the edge by anything from almost nothing to about 1.2 eV, and no value from this spectrum is corrected for that. If p, d or f levels of Am form a band edge, spin–orbit coupling mixes them, which can brighten a weak or forbidden transition, though not one that parity forbids. r²SCAN+rVV10 misplaces the f levels of Am, so the transitions from or to them are unreliable.", "The order of its spins splits polarisations that the given structure makes alike, so the spread of the onsets is unsure, and the birefringence may owe something to that order.", "The remaining notes are on the crystal's structure and ground state.", "The magnetic order is undecided, since the lowest states are too close to rank with confidence. The spins lie 7.9 Å or more apart and hardly couple, so they would be paramagnetic at all but the lowest temperatures.", "A distortion to a lower symmetry strains the crystal by up to 1.5%, which is averaged out in the structure that is given."]}, "run_times": {"this_property": ["HSE06 single point with band energies, 2 runs (10 atoms, 3×3×3 k-mesh, bands at 3 k-points, spin-polarised): 2.9 to 3.6 min each on 32 vCPUs (Intel Xeon).", "PBEsol+U single point, 2 runs (10 atoms, 2×2×2 k-mesh, spin-polarised): 12 to 16 s each on 4 vCPUs (Intel Xeon).", "PBEsol+U search for the lowest filling of the orbitals (10 atoms, 2×2×2 k-mesh, spin-polarised, light settings): 48 s on 4 vCPUs (Intel Xeon).", "r²SCAN+rVV10 single point with independent-particle optics, 2 runs (10 atoms, 5×5×5 k-mesh, spin-polarised): 39 s (1 k-point for the optics, 30 empty bands) and 5.0 min (73 empty bands, k·p interpolation between the k-points) on 16 vCPUs (Intel Xeon).", "Together these used 5.1 vCPU-hours."]}}